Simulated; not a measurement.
{"formula": "AuCl5", "space_group": "Cmcm", "property": "orbital make-up of the electronic states", "method": {"name": "r²SCAN+rVV10, with Löwdin's projections of the states", "program": "our DFT code", "known_error": "In our tests on 61 crystals, our DFT code and VASP agreed within 0.05 eV on a centre and 1 point on a share nine times in ten, but another choice of orbitals often changes a share by 10 to 60% of itself, and typically moves a centre by 0.1 eV, or by 0.3 for an early metal's d and 0.7 for a metal's p."}, "notes": ["Our DFT code projects the states on free atoms' orbitals, made orthogonal by Löwdin's method, and our own script averages over energy, so counts and shares are approximate.", "A shell's centre is the mean energy of the middle 80% of its filled states, over all its element's atoms, and its marks are the means around their 10% and 90% points. Its count includes its share of the bonds, so a formally empty shell has one too.", "Energies are from the valence-band top, and states are counted down to −12 eV, or −17 for Cl 3p. A shell may have gaps between its marks, so its centre is a mean and needn't be a level. Weight in a distant band can pull a mark far out, and the centre too.", "The shares of the highest filled and the lowest empty state are means over any states that are degenerate with them. Those within 0.3 eV can differ, since a flatter band nearby can outweigh that state.", "The rest of the states lies in shells that aren't named, such as most elements' outer s, or in no orbital, as between the atoms. Most metals' empty p shells aren't projected on, so their neighbours' counts and shares take in part of that weight.", "These states are calculated without spin–orbit coupling, which would split Au 5d.", "The remaining notes are on the crystal's structure and ground state.", "DFT overbinds the Cl₃⁻ ion. In our test of the free ion, Cl⁻ and Cl₂ bind by 1.07 eV in CCSD(T), but by 1.50 in r²SCAN and 1.29 in HSE06. So a crystal that holds it can seem more stable than it is, by about that difference for each ion. In our tests on three salts of Br₃⁻ and I₃⁻, which are measured from the solid halogens, r²SCAN and HSE06 differed by under 0.1 eV, against 0.6 to 0.7 for those of F₃⁻."], "caution": "The crystal's structure or ground state is in some doubt; see the notes after the results.", "values": {"filled_shells": {"Au 5d": {"electrons_per_atom": 9.0, "centre_eV": -4.19, "lower_mark_eV": -6.0, "upper_mark_eV": -1.8}, "Cl 3p": {"electrons_per_atom": 5.2, "centre_eV": -2.47, "lower_mark_eV": -6.0, "upper_mark_eV": -0.6}}, "shares_within_0.3_eV_of_the_valence_band_top_percent": {"Cl 3p": 89, "Au 5d": 10}, "shares_within_0.3_eV_of_the_conduction_band_bottom_percent": {"Cl 3p": 62, "Au 5d": 33, "the rest": 5}, "shares_of_the_highest_filled_state_percent": {"Cl 3p": 90, "Au 5d": 10}, "shares_of_the_lowest_empty_state_percent": {"Cl 3p": 58, "Au 5d": 36, "the rest": 6}}, "structure": {"cell": {"a": 7.637, "b": 7.601, "c": 11.152}, "sites": [["Au", "4c", 0, 0.2822, 0.25], ["Cl", "4a", 0, 0, 0], ["Cl", "8f", 0, 0.2918, 0.0435], ["Cl", "8g", 0.2, 0.7725, 0.25]], "relaxed_in": "r²SCAN+rVV10", "starting_structure": "a calculated one from the Open Quantum Materials Database"}, "ground_state": {"method": "r²SCAN+rVV10", "program": "our DFT code", "energy_above_hull_meV_per_atom": 65, "magnetic_order": "none"}, "notes_on_the_results": {"notes": ["The remaining notes are on the crystal's structure and ground state.", "The crystal's relaxation began in space group Cmc2_1 with 12 atoms in the primitive cell, and ended within 0.03 Å of the higher symmetry of space group Cmcm.", "In our tests on compounds of Rh, Ir, Pd, Pt or Au with oxygen or a halogen, so narrow a gap in r²SCAN+rVV10 was typically 45 to 65% narrower than HSE06's, which may itself be too wide."]}, "run_times": {"this_property": ["Our DFT code, r²SCAN+rVV10 single point with density of states (12 atoms, 108 k-points, 605-point k-mesh for the density of states): 70 s on 16 vCPUs (Intel Xeon)."]}}